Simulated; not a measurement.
{"formula": "TmAl2", "space_group": "Fd-3m", "property": "Bader charges", "method": {"name": "r²SCAN, with Bader's analysis of the density", "program": "our DFT code", "known_error": "In our tests on ten compounds of lanthanides with 4f in the core, our DFT code's charge on the lanthanide was 0.03 to 0.08 e higher than VASP's, and no other element's differed by more."}, "notes": ["A Bader charge is not an oxidation state: in a salt it's usually smaller, and in an alloy it also counts how the atoms share the space.", "Our own script averages the atoms' charges, and gives any maximum of the density on a bond between two like atoms of a non-metal or metalloid to those atoms.", "Electrons between the atoms, as in an electride, count as an atom's unless the density has a maximum there.", "The remaining notes are on the crystal's structure and ground state.", "Tm is calculated as trivalent, with its 4f electrons held in the core, so their moment and levels are left out. Its PAW file is pslibrary's, regenerated with an added f projector that was set by agreement with VASP."], "caution": "The crystal's structure or ground state is in some doubt; see the notes after the results.", "values": {"mean_charges_e": {"Tm": 1.27, "Al": -0.64}, "mean_basin_volumes_Å3": {"Tm": 17.3, "Al": 20.5}}, "structure": {"origin_choice": 2, "cell": {"a": 7.756}, "sites": [["Tm", "8a", 0.125, 0.125, 0.125], ["Al", "16d", 0.5, 0.5, 0.5]], "relaxed_in": "r²SCAN", "starting_structure": "a calculated one from the Materials Project"}, "ground_state": {"method": "r²SCAN", "program": "our DFT code", "energy_above_hull_meV_per_atom": 0, "magnetic_order_without_4f_moments": "none"}, "notes_on_the_results": {"notes": ["The remaining notes are on the crystal's structure and ground state.", "Learned potentials relaxed some other structures of this formula and put them higher, and DFT didn't calculate them, so one may still be lower."]}, "run_times": {"this_property": ["Our DFT code, r²SCAN single point with Bader charges (6 atoms, 9×9×9 k-mesh): 8 s on 4 vCPUs (AMD EPYC)."]}}